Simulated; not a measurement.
{"formula": "Ag2InGaTe4", "space_group": "I-4", "property": "point defect", "of": {"defect": "In on Ga's site"}, "method": {"name": "DD-RSH-CAM supercell at one k-point, with the atoms held where r²SCAN+rVV10 left them after a search in PBEsol, and corrected for its size", "program": "VASP 6.6.1, with our DFT code for the band gap and the permittivities, and pydefect 0.10.1 for the correction", "known_error": "This sort of defect wasn't checked systematically, but donors' levels deeper than 0.1 eV were 0.4 eV from measured ones on average, and anion vacancies' 0.2 eV."}, "notes": ["Charges from +2 to −2 were calculated, in a supercell of 48 atoms whose images lie 11.9 Å apart. There, at one mean-value k-point, away from Γ, VASP relaxed 15 defect structures with PBEsol, and then, with r²SCAN+rVV10, the best at each charge that the defect held. A relaxation stops, often at its first step in the second functional, once it is predicted to gain under 4 meV more in the first or 8 meV in the second, and that gain is counted. One that runs out of steps may have up to 50 meV left. The size correction (after Kumagai and Oba) uses a static permittivity of 11.9 to 12.5 by axis.", "An electron that might trap itself beside it wasn't sought. Only the nearest neighbours are listed, so longer bonds may be left out.", "The remaining notes are on the crystal's structure and ground state.", "r²SCAN+rVV10 puts Cu's and Ag's filled d levels too high, so such a compound's gap is typically 0.6 to 1.1 eV too narrow, and can close.", "With spin–orbit coupling a gap in r²SCAN+rVV10 is usually too narrow, so it needn't be nearer the real one than the gap without."], "values": {"host_band_gap_eV": 1.41, "stable_charges": [0], "transition_levels": []}, "structure": {"cell": {"a": 6.398, "c": 12.418}, "sites": [["Ag", "2a", 0, 0, 0], ["Ag", "2c", 0, 0.5, 0.25], ["In", "2b", 0, 0, 0.5], ["Ga", "2d", 0, 0.5, 0.75], ["Te", "8g", 0.2373, 0.2573, 0.8697]], "relaxed_in": "r²SCAN+rVV10", "starting_structure": "a calculated one from the Materials Project"}, "ground_state": {"method": "r²SCAN+rVV10", "program": "our DFT code", "energy_above_hull_meV_per_atom": 2, "magnetic_order": "none"}, "notes_on_the_results": {"notes": ["VASP then ran DD-RSH-CAM on one of the defect's structures and on the perfect cell, with the atoms held. Those are the states that were stable in r²SCAN or might become so, and the hybrid hasn't tested any other charge. The valence-band top is the perfect cell's highest level, moved by r²SCAN's step from its k-point to the true top, and the gap of 1.4 eV is DD-RSH-CAM's by our DFT code. These values leave out spin–orbit coupling, which narrows the ground state's gap by 0.19 eV. DD-RSH-CAM's share of exact exchange falls from 100% at short range to 10% at long range, which is the inverse of the crystal's electronic permittivity, and is half way between at 0.4 Å.", "The defect is neutral at every Fermi level, with no level found in the gap. No positive state was found to be stable in the gap. No negative state was found to be stable in the gap.", "Counting from the valence-band top, the study from r²SCAN+rVV10's energies, in HSE06's gap of 1.1 eV, has no level in the gap.", "At a charge of 0, it has 4 Te at 2.79 Å, where Ga had 4 Te at 2.63 Å."]}, "run_times": {"this_property": ["Our DFT code, r²SCAN DFPT permittivity and Born charges with their ground state (8 atoms, 144 k-points, further k-points of its own for the field's response): 73 s on 16 vCPUs (AMD EPYC).", "Our DFT code, RPA@r²SCAN dielectric matrix at one q-point with its ground state (8 atoms, 4 k-points, 1,060 empty bands, 150 eV screening cutoff): 29 s on 16 vCPUs (AMD EPYC).", "Our DFT code, DD-RSH-CAM single point (8 atoms, 75 k-points): 97 s on 16 vCPUs (AMD EPYC).", "Our DFT code, r²SCAN single point, 2 runs (8 atoms): 10 s (36 k-points) and 18 s (144 k-points) on 4 vCPUs (AMD EPYC).", "Our DFT code, r²SCAN single point with band energies, 3 runs (8 atoms): from 9 s (75 k-points, bands at 4 k-points) to 27 s (5×5×5 k-mesh, bands at 80 k-points) on 4 vCPUs (AMD EPYC), summing to 49 s.", "Our DFT code, HSE06 single point, 2 runs (8 atoms, 75 k-points): 35 to 38 s each on 16 vCPUs (AMD EPYC).", "Our DFT code, r²SCAN DFPT Γ-point phonons, permittivity and Born charges with their ground state (8 atoms, 144 k-points, further k-points of its own for the field's response): 1.9 min on 16 vCPUs (AMD EPYC).", "pydefect, finite-size charge corrections, 12 runs: 2 to 3 s each on 4 vCPUs (AMD EPYC), summing to 30 s.", "Its runs, timed or not, include those on the perfect crystal, and the semilocal search for the defect's structures."]}}